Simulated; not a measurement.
{"formula": "Y3PTe2", "space_group": "C2/m", "property": "plasma frequency and Fermi velocity", "method": {"name": "r²SCAN+rVV10", "program": "The DFT code and BoltzTraP2 26.3.1", "known_error": "In our tests on 28 metals, its plasma frequencies missed the measured ones by 13% in the median and were mostly too high, most of all in the magnets Fe and FeSn, at 1.7 and 2.6 times the measured."}, "notes": ["BoltzTraP2 interpolated the bands from 1459 irreducible k-points. The sums over the Fermi surface are at 300 K, without spin–orbit coupling. The plasma frequency is Drude's, unscreened. All electrons are taken to have one mean free path λ, which isn't calculated. Correlations that make electrons heavier are left out."], "values": {"plasma_frequency_eV": 3.43, "rms_fermi_velocity_1e5_m_per_s": 5.41, "resistivity_times_mean_free_path_1e-16_ohm_m2": 23.4, "lowest_plasma_frequency_eV": 2.56, "highest_plasma_frequency_eV": 3.84, "resistivity_times_mean_free_path_along_best_axis_1e-16_ohm_m2": 18.8, "resistivity_times_mean_free_path_along_worst_axis_1e-16_ohm_m2": 39.5}, "structure": {"cell": {"a": 7.272, "b": 12.576, "c": 7.442, "beta": 108.98}, "sites": [["Y", "4i", 0.2875, 0, 0.7867], ["Y", "8j", 0.2473, 0.3209, 0.7811], ["P", "4g", 0, 0.332, 0], ["Te", "2a", 0, 0, 0], ["Te", "2d", 0, 0.5, 0.5], ["Te", "4h", 0, 0.1587, 0.5]], "relaxed_in": "r²SCAN+rVV10", "starting_structure": "a calculated one from the Alexandria database"}, "ground_state": {"method": "r²SCAN+rVV10", "program": "dft", "energy_above_hull_meV_per_atom": 12, "magnetic_order": "none"}, "notes_on_the_results": {"notes": ["The plasma frequency is 3.84 eV along b, 3.75 at 4° from a and 2.56 at 4° from the normal to the ab plane, with a root mean square of 3.43. On their own k-mesh, these sums have 0.41 states per eV and atom at the Fermi level.", "The resistivity times λ is 18.8 × 10⁻¹⁶ Ω m² along b, 20.1 at 4° from a and 39.5 at 4° from the normal to the ab plane, with a harmonic mean of 23.4."]}, "run_times": {"this_property": ["r²SCAN+rVV10 single point with band energies, 7 runs (12 atoms, 160 k-points): from 14 s (bands at 77 k-points) to 69 s (bands at 1,459 k-points) on 16 vCPUs (AMD EPYC), summing to 3.5 min.", "BoltzTraP2, band interpolation and Boltzmann transport, 4 runs (12 atoms, 4 bands): from 3 s (77 irreducible k-points) to 9 s (1,459 irreducible k-points) on 4 vCPUs (Intel Xeon), summing to 18 s.", "Together these used 58 vCPU-minutes."]}}